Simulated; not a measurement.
{"formula": "K2MoO2(PO4)", "space_group": "Fmm2", "property": "effective masses", "method": {"name": "r²SCAN+U without spin–orbit coupling or phonons, as the bare bands' conductivity masses, averaged over each edge's carriers at 300 K", "program": "The DFT code and BoltzTraP2 26.3.1"}, "notes": ["A carrier's mass is the harmonic mean over directions.", "The distance to the next band is the least at one k-point, among the states within 0.1 eV of the edge.", "The moments are held in their order, which a real crystal may have lost at 300 K. Another order, even of nearly the same energy, can halve or double a heavy mass.", "Values are capped at 50 mₑ. A heavier mass is only rough, and the interpolation's noise can make it far too light.", "These masses can depend strongly on the U, and with the same U two codes differed by a quarter in one of our tests. Real carriers in such a crystal may hop as small polarons, which are left out.", "The remaining notes are on the crystal's structure and ground state.", "The gap in r²SCAN+U may be too narrow, but a U on Mo or W can also open a gap in a crystal that is really a metal.", "r²SCAN+U can choose the wrong magnetic order, or give one to a crystal that really has none.", "A U can give moments to a compound with one d electron that really has none, as it does the metal SrVO₃, and VO₂, whose ions really pair."], "caution": "Some of these results are doubtful; see the notes after them.", "structure": {"cell": {"a": 6.663, "b": 11.862, "c": 7.2}, "sites": [["K", "8b", 0.25, 0.25, 0], ["Mo", "4a", 0, 0, 0.1294], ["P", "4a", 0, 0, 0.7286], ["O", "8c", 0, 0.1016, 0.8627], ["O", "8c", 0, 0.1307, 0.2457], ["O", "8d", 0.186, 0, 0.6021]], "relaxed_in": "r²SCAN+U (U = 2.7 eV on Mo)", "starting_structure": "a calculated one from the Alexandria database"}, "values": {"electron_mass_mₑ": 8.2, "electron_masses_by_direction_mₑ": {"along a": 4.9, "along b": 8.7, "along c": 21}, "electron_density_of_states_mass_mₑ": 8.3, "effective_density_of_conduction_states_at_300_K_per_cm3": 6e+20, "distance_to_the_next_conduction_band_of_its_spin_eV": 0.5, "hole_mass_mₑ": 12, "hole_masses_by_direction_mₑ": {"along a": 5.3, "along c": 17, "along b": "over 50"}, "hole_density_of_states_mass_mₑ": 12, "effective_density_of_valence_states_at_300_K_per_cm3": 1e+21, "distance_to_the_next_valence_band_of_its_spin_eV": 1.46}, "ground_state": {"method": "r²SCAN+U", "program": "dft", "energy_above_hull_meV_per_atom": 39, "magnetic_order": "antiferromagnetic"}, "notes_on_the_results": {"notes": ["Holes: 5.32 mₑ along a, 16.9 along c and over 370 along b, with a harmonic mean of 12.0. Their density-of-states mass, with all bands and valleys, is 12.0 mₑ. At the edge's own wavevector, the next band of its spin lies 1.67 eV lower. Among the states within 0.1 eV of the edge, that vertical distance falls to about 1.46 eV.", "The magnetic cell is twice as large as the crystal's primitive cell. That folds the bands, so the next band can be the same one, brought from another wavevector."], "on_the_method": {"known_error": "We have no test on magnets or on bands as narrow as its electrons' and holes', whose masses depend strongly on the functional and the U, and whose real carriers often hop as small polarons."}}, "run_times": {"this_property": ["r²SCAN+U single point with band energies, 4 runs (20 atoms, 144 k-points, spin-polarised): from 16 s (bands at 45 k-points) to 3.0 min (bands at 320 k-points) on 16 vCPUs, summing to 5.4 min.", "BoltzTraP2, band interpolation and Boltzmann transport (20 atoms, 4 bands, 207 irreducible k-points): 3 s on 4 vCPUs (AMD EPYC).", "Together these used 86 vCPU-minutes."]}}